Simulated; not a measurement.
{"material": "amorphous In₅₄Zn₃₄Si₆Sn₆ oxide", "nominal_atomic_percent": {"In": 22.59, "O": 58.16, "Si": 2.51, "Sn": 2.51, "Zn": 14.23}, "how_its_cells_were_made": "The learned potential PET-MAD-S 1.6 cooled 6 melts of about 99 atoms (starting temperature 2900 to 3300 K) at 63 to 200 K/ps, with its pressure corrected to DFT's, to 45% of their starting temperature, and then to 300 K in a few ps. VASP, in r²SCAN+rVV10 without spin, then relaxed each glass's atoms and volume at 0 K. Springs kept the hot anions from pairing. So fast a quench leaves more disorder than a real glass has, and the composition may really crystallise or unmix.", "cells": 6, "density": {"method": "The volume that VASP's r²SCAN+rVV10 gave after the learned potential's quench.", "known_error": "It was 4% from the measured density (root mean square) in 45 oxide glasses and dense films.", "g_per_cm3": 6.21}, "thermal_conductivity": {"method": "Calculated by the harmonic theory of Allen and Feldman, in r²SCAN+rVV10 without spin, by our plane-wave PAW DFT code. That relaxed each cell's atoms again at its volume, to 0.003 eV/Å, and found its force constants by perturbation theory, at 500 eV and Γ. They were interpolated to 4×4×4 wavevectors, with the long-ranged forces of the Born charges. A mode's diffusivity sums its couplings to the others by the heat flux, and we gave that sum's delta function a Gaussian's standard deviation of 0.98 to 1 meV, which is four spacings of the lower half of the modes. The modes have Bose–Einstein statistics, and the structure is frozen at every temperature. Anharmonicity, the long free paths of sound waves, any electrons' heat and a film's interfaces are left out.", "known_error": "It usually reads low, and it failed its check on films. For about 55 bulk oxide glasses at room temperature, it gave a median 0.8 of the measured value, and 0.65 to 1.1 for eight in ten. About a quarter of those were measured as diffusivities, which we multiplied by our own heat capacities. For 19 oxide and nitride films the median was 0.8 too, but that range was 0.5 to 1.6, and it predicted the changes between one laboratory's films no better than assuming none. In–Zn and In–Ga–Zn oxides read 0.45 to 0.75, and no oxide of Hf or Zr could be checked. Other temperatures are nearly unchecked, and the cold values can be much lower still, as Si₃N₄'s was at 100 K.", "numerical_tests": "In tests on three to fourteen oxide cells each, other k-points, a higher cutoff or HSE06 moved the value at 300 K by under 2%. Twice the atoms moved Al₂O₃'s by 2%, and SiO₂'s by −1 ± 8%. VASP's force constants, with our own sum, agreed within 3% in two cells.", "at_300_k_w_per_m_k": 0.742, "its_standard_error_over_the_cells": 0.01, "by_cell_at_300_k_w_per_m_k": {"1": 0.735, "2": 0.758, "3": 0.748, "4": 0.7, "5": 0.731, "6": 0.782}, "thermal_diffusivity_at_300_k_mm2_per_s": 0.295, "by_temperature_w_per_m_k": {"100 K": 0.436, "150 K": 0.562, "200 K": 0.646, "250 K": 0.704, "300 K": 0.742, "400 K": 0.789, "500 K": 0.814, "600 K": 0.829}}, "minimum_thermal_conductivity": {"method": "Cahill and Pohl's formula, for comparison, with the speeds of sound from Voigt's averages of VASP's r²SCAN+rVV10 elastic constants. For those a learned potential proposed how the ions follow a strain.", "known_error": "For about 75 oxides and nitrides, the value at 300 K was a median 1.0 times the measured one, and 0.7 to 1.6 for eight in ten. Such cells' Young's moduli average about a fifth under the measured ones, so the speeds are probably a tenth low.", "longitudinal_and_transverse_speeds_km_per_s": [4.95, 2.44], "at_300_k_w_per_m_k": 0.89, "at_high_temperature_w_per_m_k": 1.0}, "thermodynamics": {"method": "Our harmonic sums over the same r²SCAN+rVV10 modes of our DFT code, at constant volume.", "known_error": "They weren't checked against measurements. They leave out anharmonicity, expansion, the glass transition and the configurational entropy.", "heat_capacity_j_per_g_k": {"100 K": 0.186, "150 K": 0.267, "200 K": 0.328, "250 K": 0.372, "300 K": 0.405, "400 K": 0.445, "500 K": 0.468, "600 K": 0.481}, "vibrational_entropy_at_300_k_j_per_k_and_mole_of_atoms": 22.2, "zero_point_energy_mev_per_atom": 62.8}, "vibrations": {"method": "Our sums over the same harmonic r²SCAN+rVV10 modes and Allen–Feldman diffusivities of our DFT code, with the cells pooled. A participation ratio is 1 where all atoms share a mode's energy equally.", "known_error": "They weren't checked against measurements. In four cells of various glasses, VASP's wavenumbers agreed within about 5 cm⁻¹ (root mean square). So small a cell describes the lowest band poorly, and overstates a localised mode's participation ratio.", "columns": ["per cent of the modes", "their mean diffusivity in mm²/s", "per cent of the conductivity at 300 K", "their mean participation ratio at Γ", "per cent of the infrared intensity at Γ, by the Born charges of every cell"], "by_wavenumber_per_cm": {"0 to 100": [11.9, 0.506, 25.9, 0.27, 1.4], "100 to 200": [22.6, 0.374, 35.2, 0.34, 6.5], "200 to 300": [15.2, 0.218, 12.8, 0.35, 12.7], "300 to 400": [12.7, 0.202, 8.8, 0.25, 24.7], "400 to 500": [13.0, 0.237, 9.1, 0.25, 24.0], "500 to 600": [12.6, 0.197, 6.2, 0.23, 14.0], "600 to 700": [7.9, 0.115, 1.9, 0.12, 5.8], "700 to 800": [1.0, 0.024, 0.0, 0.03, 0.7], "800 to 900": [1.6, 0.022, 0.0, 0.04, 3.7], "900 to 1000": [1.6, 0.046, 0.1, 0.04, 6.2], "1000 to 1100": [0.1, 0.046, 0.0, 0.04, 0.3]}}, "dielectric_response": {"method": "Perturbation theory in r²SCAN+rVV10 by our DFT code, on a shifted 2×2×2 mesh, with the ions' part from the harmonic modes at Γ. One soft mode can dominate that part in a cell, so these are medians over every cell.", "known_error": "These weren't themselves checked against measurements. In 356 oxide cells both constants were a median 2% above those of a method in VASP, whose static constant erred by about 25% against measured oxides. That one was 1.6 to 1.8 times too high for five of nine films with much La or Zr, and only 0.4 to 0.6 of the four highest measured constants, those of Nb₂O₅, SrTa₂O₆, LaLuO₃ and a bismuth borate.", "electronic_dielectric_constant": 4.28, "static_dielectric_constant": 14.1, "mean_born_charges_e": {"In": 3.21, "O": -2.08, "Si": 3.28, "Sn": 3.85, "Zn": 2.14}}, "notes_on_the_results": {"remarks": ["1 of the 6 melts showed Bragg peaks at first, and ended amorphous only when cooled again, faster."]}, "run_times": ["r²SCAN+rVV10 relaxation, perturbation theory with a field and Allen–Feldman sums in our DFT code, 6 runs (98 to 103 atoms): 514 to 716 s each on 16 vCPUs (AMD EPYC)."]}